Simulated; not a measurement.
{"formula": "LiCmW2O8", "space_group": "P-1", "property": "refractive index and optical absorption", "method": {"name": "r²SCAN by independent particles, moved to HSE06's gap, without excitons, local fields, phonons or spin–orbit coupling", "program": "dft", "known_error": "We have no test on magnets, and in our tests on 54 other crystals with direct gaps over 1.2 eV, it missed the refractive index measured below the gap by 3% on average."}, "notes": ["In a magnet one shift for all transitions is crude, and those within an ion's own shell, which colour many such crystals, are missing. If p, d or f levels of Cm and W form a band edge, spin–orbit coupling mixes them, which can brighten a weak or forbidden transition, though not one that parity forbids, and can shrink the spread between polarisations. r²SCAN misplaces the f levels of Cm, so the transitions from or to them are unreliable.", "Spin–orbit coupling, which is left out, narrows the band gap by an estimated 0.61 eV, and may move the onsets by as much.", "The onsets share the error of HSE06's gap. We have no test on such magnets, and in our tests on four magnetic dioxides of actinides HSE06 missed the measured gap by 0.3 eV on average.", "Coordinates of k are in the reciprocal axes of the conventional cell.", "The remaining notes are on the crystal's structure and ground state.", "Nearly all the compounds of Cm from which the hull is built are copies of like elements' compounds, so a missing competing phase is likelier than usual.", "In a wide-gap oxide of Ti, V, Nb, Ta, Mo or W, the gap in r²SCAN is typically 0 to 15% below the measured edge of absorption, by our tests.", "With spin–orbit coupling a gap in r²SCAN is usually too narrow, so it needn't be nearer the real one than the gap without.", "r²SCAN can choose the wrong magnetic order, or give one to a crystal that really has none."], "values": {"refractive_index_at_long_wavelengths": 2.06, "electronic_permittivity": 4.26, "refractive_index_at_589_nm": 2.11, "refractive_index_at_589_nm_by_polarisation": {"at 42° from a": 2.07, "at 24° from c": 2.11, "at 46° from b": 2.16}, "birefringence_at_long_wavelengths": 0.08, "birefringence_at_589_nm": 0.089, "abbe_number": 32, "onset_of_direct_absorption_at_1_per_μm_eV": 4.75, "onset_above_band_gap_eV": 0.11, "onset_of_direct_absorption_at_10_per_μm_eV": 5.17, "direct_absorption_at_589_nm_per_μm": 0, "efficiency_of_an_ideal_solar_cell_0.5_μm_thick_by_direct_absorption_percent": 0.0}, "structure": {"cell": {"a": 7.064, "b": 7.337, "c": 7.453, "alpha": 114.5, "beta": 115.31, "gamma": 91.19}, "sites": [["Li", "2i", 0.2463, 0.3278, 0.499], ["Cm", "2i", 0.3192, 0.7127, 0.0409], ["W", "2i", 0.1448, 0.1013, 0.789], ["W", "2i", 0.2426, 0.7051, 0.4727], ["O", "2i", 0.0151, 0.1725, 0.4877], ["O", "2i", 0.052, 0.4641, 0.2507], ["O", "2i", 0.1145, 0.8285, 0.2388], ["O", "2i", 0.2106, 0.0108, 0.9867], ["O", "2i", 0.3207, 0.6364, 0.6936], ["O", "2i", 0.3198, 0.3575, 0.935], ["O", "2i", 0.3628, 0.0093, 0.6969], ["O", "2i", 0.4584, 0.6935, 0.4047]], "relaxed_in": "r²SCAN", "starting_structure": "a guess, made by putting other elements into another crystal's structure, with its cell estimated from like compounds, by learned potentials and a fit to DFT's volumes"}, "ground_state": {"method": "r²SCAN", "program": "dft", "energy_above_hull_meV_per_atom": 0, "magnetic_order": "antiferromagnetic"}, "notes_on_the_results": {"notes": ["Every transition is moved up by 1.48 eV, which makes the least direct gap 4.75 eV, as in HSE06. The band gap in HSE06 is 4.64 eV, and without phonons nothing is absorbed between the two.", "The transition across r²SCAN's least direct gap, at a point near k = (0.1, −0.26, 0.21), is weak: its Kane energy 2|p|²/m is 0.08 eV, as a mean over polarisations. The first transition at that point whose mean Kane energy is 1 eV or more lies 2.12 eV higher.", "Some polarisation reaches 1 per μm at 4.75 eV, and at 4.83 eV all of them do, a spread of 0.08 eV. The first polarisation lies at 50° from b and the last at 32° from c, 84° apart.", "Up to 12 eV, the mean ε₂, smoothed by 0.1 eV, has a peak of 6.7 at 7.2 eV."]}, "run_times": {"this_property": ["HSE06 single point with band energies (24 atoms, 3×3×3 k-mesh, bands at 10 k-points, spin-polarised): 13 min on 16 vCPUs (Intel Xeon).", "r²SCAN single point with independent-particle optics, 2 runs (24 atoms, 150 k-points, spin-polarised): 3.9 min (1 k-point for the optics, 81 empty bands) and 20 min (113 empty bands, k·p interpolation between the k-points) on 16 vCPUs (AMD EPYC).", "Together these used 10 vCPU-hours."]}}